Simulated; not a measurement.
{"formula": "AgTiO(AsO4)", "space_group": "C2/c", "property": "spin–orbit splittings at the band edges", "method": {"name": "r²SCAN with spin–orbit coupling", "program": "dft", "known_error": "In our tests on 11 semiconductors with no atom heavier than tellurium, r²SCAN's split-off energies were typically 5% under the measured ones (in Carrier and Wei, arXiv:cond-mat/0403409), while its gaps are usually too narrow, and its spin splittings have had only one test against measurement (Sakano et al., arXiv:1205.3005)."}, "notes": ["The bands, and so the gap, were made self-consistent with spin–orbit coupling, with no atom moved.", "The crystal has an inversion, which with time reversal keeps every level twofold, so no band's spins are split.", "Coordinates of k are in the reciprocal axes of the conventional cell.", "The remaining notes are on the crystal's structure and ground state.", "r²SCAN puts Cu's and Ag's filled d levels too high, so such a compound's gap is typically 0.8 to 1.5 eV too narrow, and can close."], "values": {"r²SCAN_gap_without_the_coupling_eV": 1.8, "r²SCAN_gap_with_the_coupling_eV": 1.75, "valence_top_at": "near k = (0, 0.5, 0)", "conduction_bottom_at": "Γ", "valence_spin_splitting_meV": 0, "valence_spin_splitting_coefficient_α_eV_Å": 0, "conduction_spin_splitting_meV": 0, "conduction_spin_splitting_coefficient_α_eV_Å": 0}, "structure": {"cell": {"a": 6.789, "b": 8.902, "c": 7.179, "beta": 114.47}, "sites": [["Ag", "4e", 0, 0.3252, 0.25], ["Ti", "4a", 0, 0, 0], ["As", "4e", 0, 0.6833, 0.25], ["O", "4e", 0, 0.0583, 0.25], ["O", "8f", 0.0988, 0.2092, 0.6133], ["O", "8f", 0.1924, 0.431, 0.914]], "relaxed_in": "r²SCAN", "starting_structure": "a calculated one from the Alexandria database"}, "ground_state": {"method": "r²SCAN", "program": "dft", "energy_above_hull_meV_per_atom": 4, "magnetic_order": "none"}, "notes_on_the_results": {"notes": ["Without the coupling, neither edge is a threefold level that lies clear of the other bands, so no split-off energy is given."]}, "run_times": {"this_property": ["r²SCAN+SOC single point with band energies (16 atoms, 48 k-points, with a search for the band edges over many further k-points): 13 s on 16 vCPUs (AMD EPYC)."]}}